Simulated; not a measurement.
{"property": "binding of a point defect to a dislocation", "host": "SiC", "host_structure": "zinc-blende", "dislocation": "perfect screw dislocation", "burgers_vector": "1/2⟨110⟩, 3.08 Å long", "line": "⟨110⟩", "form": "glide set, reconstructed with a double period, which in r²SCAN lies 0.05 eV/Å above the lowest form found", "defect": "In in place of Si", "series": ["Substitutes for Si, and its vacancy, at the perfect screw dislocation (glide set) in 3C-SiC, by defect", "In in place of Si at the dislocations of 3C-SiC, by dislocation"], "definition": "The defect's energy in the perfect crystal less that at its best place found at the core, each over the same cell without it, so that a positive value means attraction. The defect is defined by the atoms added and removed, and may take any shape. The main value has the Fermi level at the middle of each method's own gap, and on each side the charge that HSE06 makes stable there, among those found. The cores' own bands keep their filling.", "cell": "A periodic cell of 576 atoms, 12.3 Å long along the line, has two straight dislocations of opposite sign. Each lies 15 Å from the nearest other, and the cell was strained to cancel its mean stress, except along the line. They were begun undissociated, and the cell is too small for widely split partials. One dislocation takes the defect.", "method": "Plane-wave PAW DFT in our DFT code, at 0 K, with no vibrations or spin–orbit coupling. Every run has a cutoff of 330 eV (the middle of its fade, and below the program's default for many elements) and Gaussian smearing of 0.01 eV. r²SCAN relaxed the structures, at its own lattice. The values in HSE06 and a dielectric-dependent r²SCAN hybrid (15.3% exact exchange, which is 1/ε∞ in r²SCAN) are single points on those. Each supercell's energy follows our DFT code's search for lower electronic states, magnetic ones included. The reference is a perfect supercell of 576 atoms with the same length along the line. Forces are under 0.02 eV/Å, at the k-point (¼, ¼, ¼). Charged cells have Kumagai and Oba's correction, with r²SCAN's static permittivity (a mean of 9.8), and the two cells are aligned by the potential at the atoms farthest from the cores. A charge counts only where our own test finds its carriers bound to the defect, and not spread through the cell or along a core. A carrier that only a hybrid's own relaxation would trap is missed.", "search": "At the core the learned potential PET-MAD made 62 relaxations, from unlike sites and from random leaps. At each charge of the main search another learned potential relaxed 40 starts. DFT relaxed 24 structures: the lowest of those and some sites picked for their strain or bonding, and at other charges its own lowest and some with a bond opened. The perfect crystal was searched likewise, with 6 in DFT.", "known_errors": "This kind of calculation missed its small check against measurements. In Si, r²SCAN binds neutral O 44% and neutral B 90% more strongly than measured, and neutral Au 53% more weakly, though measurements average over sites. A weaker check of sites, mostly against images of nitride alloys, passed with 9 of 10: in eight cases in GaN, AlN and diamond (four from one experiment) r²SCAN puts the solute on the observed side of the core, as its size alone would, and in GaN it picks the dislocation that gathers more Al, but not the one that gathers more Mg. Binding energies in other hosts, and the charge levels, are unchecked. In 15 repeats, a cell with 1.8 times the atoms changed r²SCAN's binding by 0.025 eV (3%) on average, and by up to 0.08 eV (20%) for a charged dopant in GaAs. In 5, a longer line changed it by 0.016 eV (1%) on average. In 29 random cases, two searches from different seeds, one twice as wide and neither with exchanges of atoms, gave main values within 0.05 eV in 25. For a vacancy and an interstitial in SiC they differed by 0.6 and 0.7 eV (19 and 66%). In 6 cases the energy at some charge differed by over 0.1 eV, so the other charges and the levels are less sure. On 67 bindings in 14 semiconductors, r²SCAN in VASP differed by 0.024 eV (2%) on average, and at most by 0.18 eV (43%), for Cu in InP. That leaves out five in which VASP ended in another spin state, and those in which it gave no value. In 58 tests of r²SCAN, PBEsol and RPBE on small cells, these settings gave forces within 0.5% of those at 600 eV with the default cores.", "charge": {"at_the_core": 0, "in_the_perfect_crystal": -1}, "binding_energy_eV": {"r²SCAN": 1.21, "HSE06": 1.21, "dielectric-dependent r²SCAN hybrid": 1.21}, "agreement": "All find attraction. They span 0.00 eV, or 0% of their mean size.", "by_charge": {"+3": {"r²SCAN at the core": "leaves holes in a band", "r²SCAN in the perfect crystal": "leaves holes in a band"}, "+2": {"r²SCAN at the core": "4 C at 2.16–2.31 Å, 1.0 μB, but not stable while the clean core is neutral, so the core itself may hold these carriers", "r²SCAN in the perfect crystal": "not calculated"}, "+1": {"r²SCAN at the core": "4 C at 2.13–2.36 Å, 0.0 μB", "r²SCAN in the perfect crystal": "4 C at 2.11–2.15 Å, 2.0 μB", "binding_eV": {"r²SCAN": 2.17, "HSE06": 2.67}}, "0": {"r²SCAN at the core": "4 C at 2.11–2.33 Å, 1.0 μB", "r²SCAN in the perfect crystal": "4 C at 2.11–2.18 Å, 1.0 μB", "binding_eV": {"r²SCAN": 1.78, "HSE06": 1.85}}, "−1": {"r²SCAN at the core": "4 C at 2.13–2.24 Å, 0.0 μB", "r²SCAN in the perfect crystal": "4 C at 2.12–2.13 Å, 0.0 μB", "binding_eV": {"r²SCAN": 1.14, "HSE06": 1.12}}}, "charge_levels": {"about": "Transitions between the charges that count, in eV above the perfect crystal's valence edge, so with no shallow, hydrogen-like ones. HSE06 has only the charges that r²SCAN makes stable, or nearly so, in or near its gap, at the core or in the crystal. The core's are given only within the window in which the clean core stays neutral, as judged by the clean array's bands and by opening a bond to trap two carriers.", "r²SCAN": {"crystal's_gap": 1.72, "in_the_perfect_crystal": {"0/−1": 0.29}, "window": [0.28, 1.72], "at_the_core": {"+1/0": 0.38, "0/−1": 0.93}, "binding_eV_with_the_Fermi_level_at_the_window's_ends": [1.88, 1.14]}, "HSE06": {"crystal's_gap": 2.23, "in_the_perfect_crystal": {"+1/0": 0.03, "0/−1": 0.47}, "window": [0.49, 2.23], "at_the_core": {"+1/0": 0.84, "0/−1": 1.21}, "binding_eV_with_the_Fermi_level_at_the_window's_ends": [2.19, 1.12]}}, "by_place": {"about": "r²SCAN's binding at each unlike place that it relaxed, with the charge −1 there and in the perfect crystal.", "columns": ["x from the core's middle (Å)", "y", "the clean site's volume (% over the crystal's)", "nearest atoms", "binding (eV)"], "rows": [[2.0, 0.4, 9.0, "4 C at 2.13–2.24 Å", 1.14], [0.4, -2.0, 9.2, "4 C at 2.13–2.24 Å", 1.14], [-2.3, -2.0, 3.8, "4 C at 2.12–2.20 Å", 0.75], [1.0, 2.9, 2.7, "4 C at 2.11–2.20 Å", 0.6], [-0.7, 0.5, 18.1, "3 C + 1 Si at 2.08–2.52 Å", 0.31], [-3.4, 0.5, -2.3, "4 C at 2.10–2.19 Å", 0.07], [7.5, -7.1, 0.3, "4 C at 2.13 Å", 0.04, "between the dislocations"]]}, "structures_in_r²SCAN": {"about": "Of the main states. Atoms are given in Å from the guest, with z along the line, and at the core y normal to {111}. The crystal's nearest neighbours are 1.89 Å apart. A Löwdin charge depends on its basis, and suits only a comparison of the two places.", "clean_core": {"period_ang": 6.16, "in_6.16_ang_of_line": {"rings_of_3_4_5_or_7_atoms": {"5": 4, "7": 8}, "atoms_without_their_four_usual_neighbours": {"C bonded to 1 C and 3 Si": 2, "Si bonded to 3 C and 1 Si": 2}}, "shortest_and_longest_bonds_ang": {"Si–C": [1.82, 2.04], "C–C": [1.68, 1.68], "Si–Si": [2.52, 2.52]}, "least_and_greatest_bond_angle_deg": [89, 128]}, "at_the_core": {"ang_from_the_core's_middle": 2.0, "clean_site's_Voronoi_volume_percent_over_the_crystal's": 9.0, "clean_site's_neighbours": {"C": 4}, "electron's_potential_energy_at_the_clean_site_over_the_far_atoms'_eV": -0.34, "nearest_atoms": "4 C at 2.11–2.33 Å", "ang_off_its_site": 0.13, "host_atoms_that_moved_over_0.3_bonds": 0, "Lowdin_charge_e": 0.67, "moment_added_to_the_cell_muB": 1.0, "guest's_Hirshfeld_moment_muB": 0.06, "atoms": ["In 0.00 0.00 0.00", "C 1.05 -0.68 1.70", "C -0.05 2.10 0.57", "C 1.13 -0.76 -1.72", "C -1.78 -0.83 -1.25", "Si -2.84 0.17 -0.10", "Si -0.97 2.60 -0.90", "Si 1.06 -2.51 1.28", "Si 0.12 -0.02 -3.03", "Si 1.75 2.56 0.41", "Si 2.78 0.00 -1.48", "Si -1.65 -2.60 -0.70", "C -0.02 1.87 -2.57", "Si 2.76 0.02 1.64", "Si 0.17 0.01 3.22", "C -0.75 -3.05 1.00", "C -1.58 -0.76 -2.79", "Si 1.07 -2.60 -1.86"]}, "in_the_perfect_crystal": {"nearest_atoms": "4 C at 2.12–2.13 Å", "ang_off_its_site": 0.0, "host_atoms_that_moved_over_0.3_bonds": 0, "Lowdin_charge_e": 0.66, "moment_added_to_the_cell_muB": 0.0, "charge_correction_eV": 0.1, "atoms": ["In 0.00 0.00 0.00", "C 1.01 -0.71 1.73", "C 1.01 -0.71 -1.73", "C 0.00 2.13 0.00", "C -2.00 -0.71 0.00", "Si 0.02 -0.01 3.11", "Si 0.02 -0.01 -3.11", "Si -2.71 -0.01 1.54", "Si -0.89 2.56 1.54", "Si -2.71 -0.01 -1.54", "Si -0.89 2.56 -1.54", "Si -1.81 -2.53 0.00", "Si 1.78 2.56 0.00", "Si 2.69 -0.02 1.57", "Si 0.91 -2.53 1.57", "Si 2.69 -0.02 -1.57", "Si 0.91 -2.53 -1.57"]}}, "run_times": ["r²SCAN relaxation of the host alone in the dipole's cell, with a search for lower electronic states, in our DFT code (576 atoms): 334 s on 16 vCPUs (AMD EPYC).", "a search of a defect's sites and shapes, with the learned potential PET-MAD, 2 runs (576 atoms): 206 to 325 s each on 16 vCPUs (AMD EPYC, Intel Xeon).", "r²SCAN relaxation of the defect in the dipole's cell, with a search for lower electronic states, in our DFT code, 24 runs (576 atoms): 18 to 80 s each on one H100.", "relaxations with a learned potential, and not DFT, 9 runs (576 atoms): 3 to 9 s each on one shared H100.", "r²SCAN relaxation of the host after the guest has left, in the dipole's cell, with a search for lower electronic states, in our DFT code, 2 runs (576 atoms): 19 to 20 s each on one H100.", "HSE06 single point of the defect in the dipole's cell, with a search for lower electronic states, in our DFT code, 4 runs (576 atoms): 30 to 33 s each on one H100.", "HSE06 single point of the host alone in the dipole's cell, with a search for lower electronic states, in our DFT code (576 atoms): 31 s on one H100.", "r²SCAN relaxation of carriers that the clean core traps, in the dipole's cell, with a search for lower electronic states, in our DFT code, 4 runs (576 atoms): 308 to 1,838 s each on 16 vCPUs (AMD EPYC).", "HSE06 single point of carriers that the clean core traps, in the dipole's cell, with a search for lower electronic states, in our DFT code (576 atoms): 28 s on one H200.", "HSE06 single point of carriers that the clean core traps, in the dipole's cell, with a search for lower electronic states, in our DFT code (576 atoms): 31 s on one H100.", "dielectric-dependent r²SCAN hybrid single point of the defect in the dipole's cell, with a search for lower electronic states, in our DFT code (576 atoms): 45 s on one H100.", "dielectric-dependent r²SCAN hybrid single point of the host alone in the dipole's cell, with a search for lower electronic states, in our DFT code (576 atoms): 40 s on one H200.", "r²SCAN relaxation of the host alone in the perfect supercell, with a search for lower electronic states, in our DFT code (576 atoms): 245 s on 16 vCPUs (AMD EPYC).", "r²SCAN relaxation of the defect in the perfect supercell, with a search for lower electronic states, in our DFT code, 6 runs (576 atoms): 18 to 119 s each on one H100.", "HSE06 single point of the defect in the perfect supercell, with a search for lower electronic states, in our DFT code, 3 runs (576 atoms): 31 to 40 s each on one H100.", "HSE06 single point of the host alone in the perfect supercell, with a search for lower electronic states, in our DFT code (576 atoms): 29 s on one H200.", "dielectric-dependent r²SCAN hybrid single point of the defect in the perfect supercell, with a search for lower electronic states, in our DFT code (576 atoms): 39 s on one H100.", "dielectric-dependent r²SCAN hybrid single point of the host alone in the perfect supercell, with a search for lower electronic states, in our DFT code (576 atoms): 36 s on one H200."]}